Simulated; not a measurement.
{"formula": "InAl3N4", "space_group": "Cm", "property": "point defect", "of": {"defect": "interstitial H"}, "method": {"name": "HSE06 supercell at one k-point, with the atoms held where r²SCAN left them after a search in PBEsol, and corrected for its size", "program": "VASP 6.6.1, with our DFT code for the band gap and the permittivities, and pydefect 0.10.1 for the correction", "known_error": "Hydrogen's levels were 0.09 eV from measured ones on average in eight semiconductors, though in wide gaps it came out deep where a shallow state is also seen."}, "notes": ["Charges from +1 to −1 were calculated, in a supercell of 72 atoms whose images lie 9.6 Å apart. There, at one mean-value k-point, away from Γ, VASP relaxed eleven defect structures with PBEsol, and then, with r²SCAN, the best at each charge that the defect held. A relaxation stops, often at its first step in the second functional, once it is predicted to gain under 4 meV more in the first or 8 meV in the second, and that gain is counted. One that runs out of steps may have up to 50 meV left. The size correction (after Kumagai and Oba) uses a static permittivity of 8.7 to 9.7 by axis.", "Only its likeliest places were calculated, so a lower one may have been missed. Only the nearest neighbours are listed, so longer bonds may be left out.", "The remaining notes are on the crystal's structure and ground state.", "The gap in r²SCAN is typically 20 to 30% too narrow, by our tests."], "caution": "Some of these results are doubtful; see the notes after them.", "structure": {"cell": {"a": 11.774, "b": 3.202, "c": 5.575, "beta": 117.84}, "sites": [["In", "2a", 0, 0, 0], ["Al", "2a", 0.2443, 0, 0.5813], ["Al", "2a", 0.4968, 0, 0.5036], ["Al", "2a", 0.7546, 0, 0.0932], ["N", "2a", 0.2037, 0, 0.2049], ["N", "2a", 0.4232, 0, 0.734], ["N", "2a", 0.6861, 0, 0.6944], ["N", "2a", 0.9375, 0, 0.2983]], "relaxed_in": "r²SCAN", "starting_structure": "an ordered model of a disordered alloy, made by putting other elements into a structure from the Materials Project or the Crystallography Open Database and relaxing it with the learned potential PET-OMat"}, "values": {"host_band_gap_eV": 3.5, "stable_charges": [1, -1], "transition_levels": [{"charges": "+1/-1", "above_valence_band_eV": 2.64, "below_conduction_band_eV": 0.86}]}, "ground_state": {"method": "r²SCAN", "program": "our DFT code", "energy_above_hull_meV_per_atom": 85, "magnetic_order": "none"}, "repeats": [{"of": "the study of a defect in HSE06", "report": ["Our DFT code repeated one HSE06 run for each charge that counts, on the structure that was picked from VASP's runs, with its own PAW files. Counting from the valence-band top, it has (+1/−1) at 2.64 eV (2.64 eV). VASP's values are in brackets. The gap, the step from the supercell's k-point to the true valence-band top and the permittivity weren't repeated. Our DFT code's orbitals weren't examined, so VASP's runs decide which states count."], "run_times": {"this_calculation": ["Our DFT code, HSE06 single point, 4 runs (1 k-point): from 27 s (73 atoms, charged cell) to 62 s (73 atoms, spin-polarised) on 16 vCPUs (AMD EPYC), summing to 2.7 min.", "pydefect, finite-size charge corrections, 2 runs: 2 s each on 4 vCPUs (Intel Xeon).", "Our DFT code, r²SCAN single point with band energies (8 atoms, 225 k-points, bands at 26 k-points): 8 s on 4 vCPUs (AMD EPYC).", "Together these used 43 vCPU-minutes."]}}], "notes_on_the_results": {"notes": ["VASP then ran HSE06 on four of the defect's structures and on the perfect cell, with the atoms held. Those are the states that were stable in r²SCAN or might become so, and the hybrid hasn't tested any other charge. The valence-band top is the perfect cell's highest level, moved by r²SCAN's step from its k-point to the true top, and the gap of 3.5 eV is HSE06's by our DFT code.", "As the Fermi level rises through the gap, the defect's charge goes from +1 to −1. (+1/−1) lies 2.64 eV above the valence-band top and 0.86 eV below the conduction-band bottom. It takes more than one electron at once (negative U), and there the charge 0 lies 0.82 eV higher by a hydrogen-like estimate.", "Counting from the valence-band top, the study from r²SCAN's energies, in the same gap, has (+1/−1) at 2.64 eV.", "At a charge of +1, it has 1 N at 1.05 Å. At a charge of −1, it has 3 Al at 1.80 to 1.83 Å.", "HSE06 often makes so wide a gap too narrow, by a few tenths of an eV or, in the widest, by over 2 eV, so levels may lie further from one edge or both than is given, and one just inside the true gap may be missed."]}, "run_times": {"this_property": ["Our DFT code, r²SCAN single point (8 atoms, 96 k-points): 5 s on 4 vCPUs (AMD EPYC).", "Our DFT code, HSE06 single point with band energies (8 atoms, 108 k-points, bands at 1 k-point): 18 s on 16 vCPUs (AMD EPYC).", "Our DFT code, r²SCAN single point with band energies (8 atoms, 225 k-points, bands at 4 k-points): 6 s on 4 vCPUs (AMD EPYC).", "Our DFT code, r²SCAN DFPT Γ-point phonons, permittivity and Born charges with their ground state (8 atoms, 160 k-points, further k-points of its own for the field's response): 17 s on 16 vCPUs (AMD EPYC).", "pydefect, finite-size charge corrections, 17 runs: 2 to 3 s each on 4 vCPUs (Intel Xeon), summing to 36 s.", "Its runs, timed or not, include those on the perfect crystal, and the semilocal search for the defect's structures."]}}